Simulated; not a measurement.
{"formula": "MnFeCo2Ir2Ga2", "space_group": "P-4m2", "property": "magnetic moments under pressure", "method": {"name": "r²SCAN, from cells of slightly less and more volume with the shape and atoms relaxed, at 0 K", "program": "dft", "known_error": "In our tests of r²SCAN on three strongly magnetic metals, the net moment's fall with pressure was within 12% of the measured one in two of them, but three times too small in YFe₂, and in 29 crystals whose d ln m/d ln V was 1 or more, another meta-GGA found no magnetic order in half, and typically differed by a factor of two in the rest."}, "notes": ["The values leave out spin–orbit coupling.", "The remaining notes are on the crystal's structure and ground state.", "r²SCAN can give a metal moments that are too large, or that the real one lacks, and can choose the wrong order."], "values": {"log_moment_slope_with_log_volume": 0.57, "hydrostatic_bulk_modulus_GPa": 210}, "structure": {"cell": {"a": 4.171, "c": 5.895}, "sites": [["Mn", "1a", 0, 0, 0], ["Fe", "1c", 0.5, 0.5, 0.5], ["Co", "2g", 0, 0.5, 0.2555], ["Ir", "2g", 0, 0.5, 0.7474], ["Ga", "1b", 0.5, 0.5, 0], ["Ga", "1d", 0, 0, 0.5]], "relaxed_in": "r²SCAN", "starting_structure": "a calculated one from the Open Quantum Materials Database"}, "ground_state": {"method": "r²SCAN", "program": "dft", "energy_above_hull_meV_per_atom": 0, "magnetic_order": "ferromagnetic"}, "notes_on_the_results": {"notes": ["With 2% less and more volume (steps of 0.02 in ln V), and the shape and atoms relaxed, in the same magnetic order, the pressure changes by +4.41 and −3.98 GPa, which is a bulk modulus of 210 GPa. Each 1% of volume changes a by 0.33% and c by 0.35%.", "The integral of the spin density's size, which is 1.36 μB per atom, changes by −1.11% when squeezed and by +1.16% when stretched, so d ln m/d ln V is 0.57. The net moment changes by −0.065 and +0.072 μB per formula unit."]}, "run_times": {"this_property": ["r²SCAN relaxation in a fixed cell, 7 runs (8 atoms, 864 k-points, spin-polarised): from 18 s (1 step) to 32 s (4 steps) on 16 vCPUs (AMD EPYC), summing to 2.8 min."]}}